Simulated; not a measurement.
{"formula": "PtC6N4H12Cl2", "space_group": "P-1", "property": "Bader charges", "method": {"name": "r²SCAN+rVV10, with Bader's analysis of the density", "program": "our DFT code", "known_error": "In our tests on over 100 crystals, our DFT code's and VASP's mean charges of an element differed by 0.01 e in the median, and by about 0.3 e at most, in perchlorates, where our DFT code's match a calculation with all the electrons."}, "notes": ["Sites are numbered by element in the order of the structure's list, and are given only where an element's atoms differ by 0.05 e or more.", "A Bader charge is not an oxidation state: in a salt it's usually smaller, and in an alloy it also counts how the atoms share the space.", "Our own script averages the atoms' charges, and gives any maximum of the density on a bond between two like atoms of a non-metal or metalloid to those atoms.", "The values leave out spin–orbit coupling.", "The remaining notes are on the crystal's structure and ground state.", "In a crystal of molecules, the gap in r²SCAN+rVV10 was typically 35 to 45% narrower than by G₀W₀ in our tests."], "values": {"mean_charges_e": {"Pt": 0.85, "C": 0.79, "N": -1.34, "H": 0.07, "Cl": -0.52}, "charges_of_unlike_sites_e": {"C1": 1.77, "C2": 0.3, "C3": 0.3}, "mean_basin_volumes_Å3": {"Pt": 22.2, "C": 8.6, "N": 14.3, "H": 6.2, "Cl": 30.4}}, "structure": {"cell": {"a": 5.398, "b": 7.2, "c": 7.605, "alpha": 115.34, "beta": 91.81, "gamma": 93.73}, "sites": [["Pt", "1a", 0, 0, 0], ["C", "2i", 0.3111, 0.1831, 0.7674], ["C", "2i", 0.3111, 0.2122, 0.4682], ["C", "2i", 0.3283, 0.6331, 0.281], ["N", "2i", 0.189, 0.1299, 0.8632], ["N", "2i", 0.4391, 0.2324, 0.6497], ["H", "2i", 0.2238, 0.3527, 0.4908], ["H", "2i", 0.2417, 0.6498, 0.1579], ["H", "2i", 0.1699, 0.0823, 0.417], ["H", "2i", 0.2059, 0.6799, 0.4013], ["H", "2i", 0.3642, 0.4723, 0.2367], ["H", "2i", 0.448, 0.1833, 0.359], ["Cl", "2i", 0.1844, 0.6995, 0.8286]], "relaxed_in": "r²SCAN+rVV10", "starting_structure": "a measured one from the Crystallography Open Database"}, "ground_state": {"method": "r²SCAN+rVV10", "program": "our DFT code", "energy_above_hull_meV_per_atom": 294, "magnetic_order": "none"}, "run_times": {"this_property": ["Our DFT code, r²SCAN+rVV10 single point with Bader charges (25 atoms, 140 k-points): 14 s on 16 vCPUs (AMD EPYC)."]}}